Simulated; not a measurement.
{"formula": "Pd4Ag7Au", "space_group": "P-1", "property": "Bader charges", "method": {"name": "r²SCAN, with Bader's analysis of the density", "program": "our DFT code", "known_error": "In our tests on over 100 crystals, our DFT code's and VASP's mean charges of an element differed by 0.01 e in the median, and by about 0.3 e at most, in perchlorates, where our DFT code's match a calculation with all the electrons."}, "notes": ["A Bader charge is not an oxidation state: in a salt it's usually smaller, and in an alloy it also counts how the atoms share the space.", "Our own script averages the atoms' charges, and gives any maximum of the density on a bond between two like atoms of a non-metal or metalloid to those atoms.", "Electrons between the atoms, as in an electride, count as an atom's unless the density has a maximum there.", "The values leave out spin–orbit coupling."], "structure": {"cell": {"a": 4.928, "b": 5.728, "c": 7.508, "alpha": 79.35, "beta": 71.29, "gamma": 90.01}, "sites": [["Pd", "2i", -0.0003, 0.3338, 0.6683], ["Pd", "2i", 0.5002, 0.9158, 0.3343], ["Ag", "1a", 0, 0, 0], ["Ag", "2i", 0.0037, 0.8357, 0.6625], ["Ag", "2i", 0.495, 0.4163, 0.3369], ["Ag", "2i", 0.4977, 0.7521, 0.0015], ["Au", "1c", 0, 0.5, 0]], "relaxed_in": "r²SCAN", "starting_structure": "a calculated one from the Alexandria database"}, "values": {"mean_charges_e": {"Pd": -0.15, "Ag": 0.12, "Au": -0.27}, "mean_basin_volumes_Å3": {"Pd": 16.7, "Ag": 15.9, "Au": 18.8}}, "ground_state": {"method": "r²SCAN", "program": "our DFT code", "energy_above_hull_meV_per_atom": 9, "magnetic_order": "none"}, "run_times": {"this_property": ["Our DFT code, r²SCAN single point with Bader charges (12 atoms, 480 k-points): 39 s on 16 vCPUs (AMD EPYC)."]}}